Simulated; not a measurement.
{"formula": "Na4SnTe4", "space_group": "P2_12_12_1", "property": "relaxed structure and formation energy", "method": {"name": "r²SCAN+rVV10", "program": "dft"}, "notes": ["DFT took every step of the relaxation. No distortion of lower symmetry was looked for, except any that an order of spins or orbitals brings, so the crystal may be unstable against one.", "The values with spin–orbit coupling rest on a further run, with no atom moved. All the others leave it out.", "The hull is built from a list of measured and predicted phases of these elements, in the same method. Most of those were relaxed by a learned potential and then loosely by DFT, which in a few left the potential's cell as it was.", "A label such as Na1 counts that element's sites, in the structure's order.", "The formation energy is relative to bcc Na, grey Sn and trigonal Te.", "The gap in r²SCAN+rVV10 is typically 20 to 30% too narrow, by our tests."], "caution": "Some of these results are doubtful; see the notes after them.", "structure": {"cell": {"a": 8.535, "b": 8.765, "c": 15.194}, "sites": [["Na", "4a", 0.0179, 0.0374, 0.0839], ["Na", "4a", 0.1236, 0.6396, 0.87], ["Na", "4a", 0.1296, 0.7643, 0.6346], ["Na", "4a", 0.1688, 0.6286, 0.132], ["Sn", "4a", 0.2188, 0.9305, 0.3733], ["Te", "4a", 0.02, 0.3436, 0.2381], ["Te", "4a", 0.0165, 0.9578, 0.7905], ["Te", "4a", 0.1454, 0.161, 0.4908], ["Te", "4a", 0.1855, 0.3212, 0.968]], "relaxed_in": "r²SCAN+rVV10", "before_relaxation": {"source": "a measured one from the Crystallography Open Database", "space_group": "P2_12_12_1", "cell": {"a": 8.658, "b": 8.84, "c": 15.269}, "sites": [["Na", "4a", 0.0153, 0.0386, 0.0834], ["Na", "4a", 0.1218, 0.6437, 0.8708], ["Na", "4a", 0.1283, 0.774, 0.6329], ["Na", "4a", 0.1706, 0.6306, 0.135], ["Sn", "4a", 0.2193, 0.9289, 0.3731], ["Te", "4a", 0.0154, 0.3488, 0.238], ["Te", "4a", 0.0191, 0.9631, 0.7914], ["Te", "4a", 0.1478, 0.1567, 0.4898], ["Te", "4a", 0.1897, 0.3203, 0.9675]]}}, "values": {"formation_energy_eV_per_atom": -0.844, "energy_above_hull_meV_per_atom": 0, "cohesive_energy_eV_per_atom": 2.85, "band_gap_eV": 1.28, "gap_is_direct": true, "least_direct_gap_eV": 1.28, "density_g_per_cm3": 4.21, "volume_Å3_per_atom": 31.57, "magnetic_order": "none", "formation_energy_with_spin_orbit_eV_per_atom": -0.84, "band_gap_with_spin_orbit_eV": 1.18, "least_direct_gap_with_spin_orbit_eV": 1.18, "dimensions_of_bonding": 3, "is_polar": false, "nearest_neighbours_Å": {"Sn–Te": 2.76, "Na–Te": 3.07}, "neighbours": {"Na1": "6 Te at 3.20 to 3.76 Å and 3 Na (1 at 3.56, 1 at 3.77 and 1 at 3.88 Å) [distorted NaTe₆ trigonal prism]", "Na2": "6 Te (5 at 3.13 to 3.21 and 1 at 3.65 Å) [NaTe₆ octahedron, uneven bonds, angles 77 to 106°]", "Na3": "5 Te at 3.07 to 3.51 Å [1 more Te at 4.11 Å]", "Na4": "6 Te at 3.17 to 3.67 Å [NaTe₆ octahedron, uneven bonds, angles 73 to 112°]", "Sn": "4 Te (3 at 2.76 and 1 at 2.77 Å) [SnTe₄ tetrahedron, angles 103 to 115°]", "Te1, Te3 and Te4": "1 Sn at 2.76 to 2.77 Å and 6 Na at 3.08 to 3.76 Å", "Te2": "1 Sn at 2.76 Å and 5 Na at 3.07 to 3.28 Å"}, "shortest_distances_of_other_pairs_Å": {"Na–Sn": 3.74}, "lowest_mixture_of_other_formulas": [{"formula": "Na4Sn2Te5", "space_group": "P-1", "share_of_atoms": 0.611, "formation_energy_eV_per_atom": -0.74, "structure_is_by_analogy": true}, {"formula": "Na2Te", "space_group": "Fm-3m", "share_of_atoms": 0.3, "formation_energy_eV_per_atom": -1.104, "structure_is_from": "the Materials Project"}, {"formula": "NaTe3", "space_group": "P-3c1", "share_of_atoms": 0.089, "formation_energy_eV_per_atom": -0.471, "structure_is_from": "the Materials Project"}], "energy_above_that_mixture_meV_per_atom": -19}, "measured": ["Measured at an unlisted temperature: a = 8.658 Å, b = 8.840 Å and c = 15.269 Å (Zeitschrift für Naturforschung B 38, 921, 1983; COD 7222716). The relaxed volume is 2.7% smaller. In the measured cell, the relaxed fractional coordinates put every atom within 0.09 Å of its measured place.", "Measured: density 4.097 g/cm³ (orthorhombic, X-ray density).", "Measured: density 4.15 g/cm³ (orthorhombic, direct density measurement).", "Measured: volume 32.46 Å³/atom (diffraction)."], "notes_on_the_results": {"notes": ["Through its 5 to 6 Te, each Na shares faces with 2 to 3 Na, edges with 3 to 6 Na and 1 to 2 Sn, and corners with 8 to 12 Na (Na–Te–Na 107 to 166°) and 2 to 4 Sn. Through its 4 Te, Sn shares edges with 5 Na, and corners with 13 Na.", "Started from a learned potential's guess instead, DFT ends with 36 of the 36 atoms over 0.15 Å from the places that are given, by up to 0.89 Å for Na, in a cell that is strained by up to 3%. That is 14 meV lower for all 36 atoms together.", "Another structure of this formula, one built by analogy with a form of Na₄SnSe₄, in space group P-42_1c, is level with the crystal, and its volume is about 4% larger.", "No moments survive from a start with parallel spins.", "The band gap is direct, at Γ."], "on_the_method": {"known_error": "On compounds with a large volume per atom in our tests, it missed measured formation enthalpies by 0.06 eV per atom and volumes by 1.7% on average. Its competing phases and elements may have used any of our builds. Put on one zero, their energies agreed within 0.13 meV per atom in nine of ten, but about one magnetic run in fifty ended in another state."}}, "run_times": {"relaxation_and_ground_state": ["The learned potential PET-MAD, first guess at the structure, which DFT may not use (36 atoms): 18 s on 4 vCPUs (AMD EPYC).", "r²SCAN+rVV10 single point, 3 runs (36 atoms): from 19 s to 34 s (both of those: 8 k-points, spin-polarised) on 16 vCPUs (AMD EPYC), summing to 80 s.", "r²SCAN+rVV10 single point (36 atoms, 8 k-points): 29 s on 4 vCPUs (AMD EPYC).", "r²SCAN+rVV10 relaxation, 5 runs (36 atoms): from 19 s (8 k-points, 5 steps) to 34 s (8 k-points, 7 steps) on 16 vCPUs (AMD EPYC), summing to 2.0 min.", "r²SCAN+rVV10 single point with band energies, 2 runs (36 atoms, 8 k-points): 15 s (bands at 4 k-points) and 32 s (bands at 28 k-points) on 16 vCPUs (AMD EPYC).", "r²SCAN+rVV10+SOC single point with band energies (36 atoms, 8 k-points, bands at 10 k-points): 71 s on 16 vCPUs (AMD EPYC).", "Together these used 88 vCPU-minutes."]}}